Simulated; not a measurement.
{"formula": "AuVS2", "space_group": "P6_3/mmc", "property": "a calculation that gave no result", "of": {"calculation": "a fit to the energies of spin orders", "settings": {"transition": "Néel"}}, "method": {"name": "a fit to the energies of spin orders, for the crystal as relaxed in r²SCAN", "program": "The DFT code for the ground state"}, "notes": ["Those differ slightly, which adds to the error of any difference between the runs, and can by itself fail a check.", "The remaining notes are on the crystal's structure and ground state.", "The ground state leaves out spin–orbit coupling, which may narrow its gap.", "r²SCAN can choose the wrong magnetic order, or give one to a crystal that really has none."], "caution": "The crystal's structure or ground state is in some doubt; see the notes after the results.", "structure": {"cell": {"a": 3.252, "c": 14.995}, "sites": [["Au", "2a", 0, 0, 0], ["V", "2c", "1/3", "2/3", 0.25], ["S", "4e", 0, 0, 0.1552]], "relaxed_in": "r²SCAN", "starting_structure": "a calculated one from the Alexandria database"}, "ground_state": {"method": "r²SCAN", "program": "dft", "energy_above_hull_meV_per_atom": 0, "magnetic_order": "antiferromagnetic"}, "notes_on_the_results": {"notes": ["The calculation in r²SCAN gave no ordering temperature. The couplings were to be fitted to the energies of collinear orders. 12 runs were made, in cells of up to 32 atoms, of which 7 are left out, for moments that changed their sizes or directions. The k-meshes have 40 to 84 points. The order's distortion, which is averaged out of the structure, is left out of these runs too. It lowers the calculated order, so the model can understate that order's stability and its ordering temperature. That leaves too few to fix the couplings, so there are no values. Spins that turn over or change size with their order don't follow a Heisenberg model.", "The remaining notes are on the crystal's structure and ground state.", "In its magnetic order, a distortion strains the crystal by up to 0.4% and shifts atoms by up to 0.02 Å, which is averaged out in the structure that is given.", "Calculated moments can open a gap as narrow as this crystal's in one that is really a metal, as r²SCAN's do in TaSe₂, though a real gap may also be wider.", "A further run with spin–orbit coupling ended with markedly other moments than the ground state's, which may or may not be the coupling's doing."]}, "run_times": {"this_calculation": ["r²SCAN single point, 10 runs (spin-polarised): from 10 s (8 atoms, 162 k-points) to 47 s (16 atoms, 84 k-points) on 4 vCPUs, summing to 4.2 min.", "r²SCAN single point, 7 runs (spin-polarised): from 7 s (16 atoms, 75 k-points) to 29 s (32 atoms, 40 k-points) on 16 vCPUs (AMD EPYC), summing to 2.1 min.", "r²SCAN single point, 2 runs (32 atoms, 36 k-points, spin-polarised): 57 to 71 s each on 16 vCPUs (AMD EPYC).", "Together these used 85 vCPU-minutes."]}}